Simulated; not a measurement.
{"formula": "Mn6GaGe", "space_group": "P-6m2", "property": "orbital make-up of the electronic states", "method": {"name": "r²SCAN, with Löwdin's projections of the states", "program": "our DFT code", "known_error": "In our tests on 61 crystals, our DFT code and VASP agreed within 0.05 eV on a centre and 1 point on a share nine times in ten, but another choice of orbitals often changes a share by 10 to 60% of itself, and typically moves a centre by 0.1 eV, or by 0.3 for an early metal's d and 0.7 for a metal's p."}, "notes": ["Our DFT code projects the states on free atoms' orbitals, made orthogonal by Löwdin's method, and our own script averages over energy, so counts and shares are approximate.", "A shell's centre is the mean energy of the middle 80% of its filled states, over all its element's atoms, and its marks are the means around their 10% and 90% points. Its count includes its share of the bonds, so a formally empty shell has one too.", "Energies are from the Fermi level, and states are counted down to −12 eV, or −17 for Ga 4s, Ga 4p, Ge 4s and Ge 4p. A shell may have gaps between its marks, so its centre is a mean and needn't be a level. Weight in a distant band can pull a mark far out, and the centre too.", "Densities of states are of both spins, and are converged to about 5%, except beside narrow peaks and in dips. Those at the Fermi level are averaged over about 0.1 eV, so beside a steep edge they take in its tail.", "The rest of the states lies in shells that aren't named, such as most elements' outer s, or in no orbital, as between the atoms. Most metals' empty p shells aren't projected on, so their neighbours' counts and shares take in part of that weight.", "The remaining notes are on the crystal's structure and ground state.", "r²SCAN can give a metal moments that are too large, or that the real one lacks, and can choose the wrong order.", "r²SCAN's large moments on Mn made several metals' volumes over 5% too large in our tests."], "caution": "The crystal's structure or ground state is in some doubt; see the notes after the results.", "values": {"filled_shells": {"Mn 3d": {"electrons_per_atom": 5.7, "centre_eV": -3.04, "lower_mark_eV": -4.6, "upper_mark_eV": -0.9}, "Ga 4s": {"electrons_per_atom": 1.4, "centre_eV": -7.4, "lower_mark_eV": -8.8, "upper_mark_eV": -2.5}, "Ga 4p": {"electrons_per_atom": 3.0, "centre_eV": -3.45, "lower_mark_eV": -6.4, "upper_mark_eV": -0.9}, "Ge 4s": {"electrons_per_atom": 1.5, "centre_eV": -9.56, "lower_mark_eV": -10.9, "upper_mark_eV": -3.5}, "Ge 4p": {"electrons_per_atom": 3.5, "centre_eV": -4.05, "lower_mark_eV": -6.4, "upper_mark_eV": -1.2}}, "states_at_the_fermi_level_per_eV_per_atom": 0.63, "mean_states_per_eV_per_atom_in_ranges_from_the_fermi_level": {"−1.5 to 0 eV": 0.61, "−0.3 to 0 eV": 0.64, "0 to 0.3 eV": 0.66, "0 to 1.5 eV": 0.9}, "shares_at_the_fermi_level_percent": {"Mn 3d": 80, "Ga 4p": 5, "Ge 4p": 4, "the rest": 10}, "states_at_the_fermi_level_per_eV_per_atom_of_its_element": {"Mn 3d": 0.68, "Ga 4s": 0.019, "Ga 4p": 0.25, "Ge 4s": 0.024, "Ge 4p": 0.2}}, "structure": {"cell": {"a": 5.385, "c": 4.401}, "sites": [["Mn", "3j", 0.5006, 0.4994, 0], ["Mn", "3k", 0.8337, 0.1663, 0.5], ["Ga", "1a", 0, 0, 0], ["Ge", "1d", "1/3", "2/3", 0.5]], "relaxed_in": "r²SCAN", "starting_structure": "a calculated one from the Materials Project"}, "ground_state": {"method": "r²SCAN", "program": "our DFT code", "energy_above_hull_meV_per_atom": 31, "magnetic_order": "ferrimagnetic"}, "notes_on_the_results": {"notes": ["Within 1.5 eV of the Fermi level the density of states, per eV and atom and averaged over about 0.1 eV, is highest (1.36) at the upper end of that range. Within 1.5 eV of the Fermi level it is lowest (0.41) at −0.90 eV.", "The remaining notes are on the crystal's structure and ground state.", "A non-collinear magnetic order, of which none was calculated, is likely to be lower.", "In its magnetic order, a distortion strains the crystal by up to 0.5% and shifts atoms by up to 0.09 Å, which is averaged out in the structure that is given."]}, "run_times": {"this_property": ["Our DFT code, r²SCAN single point with density of states (8 atoms, 8×8×8 k-mesh, 2,940-point k-mesh for the density of states, spin-polarised): 88 s on 16 vCPUs (AMD EPYC)."]}}